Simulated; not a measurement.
{"material": "amorphous In₈₄Sn₆Ga₅Zn₅ oxide", "family": "amorphous oxide semiconductors", "design": {"base": "In", "second": "Sn", "second_percent": 6, "third": "Zn", "third_percent": 5, "fourth": "Ga", "fourth_percent": 5}, "nominal_atomic_percent": {"Ga": 2.0, "In": 33.53, "O": 60.08, "Sn": 2.4, "Zn": 2.0}, "method": "One cell of this glass, which learned potentials quenched from the melt and DFT then relaxed. One cell's values scatter about the glass's. Springs kept the hot anions from pairing. So fast a quench leaves more disorder than a real glass has, and the composition may really crystallise or unmix. VASP then calculated the cells in r²SCAN+rVV10 at one k-point, without spin. A cell counts as relaxed if no force is over 0.15 eV/Å. A learned potential proposes how the ions follow a strain or a field, and directions in which it slides are pinned. That can leave one cell's modulus a fifth too high. The moduli are Voigt's averages, an upper bound. Neighbours are counted within 1.32 times the cation's usual distance to its three nearest anions, and their means are over the cations. The mean bond length averages each kind of bond's median. The formation energy is from the elements' crystals and molecules, whose runs had their own cutoff and k-meshes, with no correction. The electrons' responses are plain r²SCAN's. ε∞ is from our DFT code, by perturbation theory on a 3×3×3 mesh, with the cells as VASP had relaxed them. The ions' part of κ is VASP's, with Born charges from a finite field at one k-point. The spectrum is VASP's, of independent electrons on a 3×3×3 mesh, with the empty bands raised by HSE06's shift. Tauc's line is fitted where α is 30,000 to 200,000 per cm, and no gap is given where it ends well below the cells' lowest transitions. The index is at 633 nm, from our DFT code's ε∞, with that spectrum's dispersion.", "check_against_measurements": {"summary": "Against measurements on dense films and bulk glasses of oxides and oxynitrides, this method's mean error, and its root-mean-square error in a change, were: density 1% low and 5% (45 cases); Young's modulus 18% low and 21% (29 cases); index 1% high and 3% (34 cases); dielectric constant κ 3% low and 37% (76 cases); Tauc gap 13% low and 23% (31 cases, and 1 with no value). Over amorphous materials of all sorts, they were 1% high and 2% for 50 bond lengths, and 1% high and 13% for 53 coordination numbers. No formation energy or thermal conductivity was compared. Those cases had ε∞ from VASP's finite field at one k-point, so the index and κ with our DFT code's ε∞ haven't been compared with measurements.", "properties": {"density": {"bar": "met", "least_change_taken_as_resolved": "12%"}, "Young's modulus": {"bar": "missed, with an error in a change of 21% (23% among films), against a bar of 11% and 64% for predicting no change", "least_change_taken_as_resolved": "26%"}, "refractive index": {"bar": "missed, with an error in a change of 4.1% among films, against a bar of 3.5% and 19% for predicting no change", "least_change_taken_as_resolved": "7%"}, "dielectric constant κ": {"bar": "missed, with an error in a change of 37% (45% among films), against a bar of 15% and 90% for predicting no change", "least_change_taken_as_resolved": "57%"}, "mean bond length": {"bar": "missed, with an error in a change of 2.7% among films, against a bar of 2% and 22% for predicting no change", "least_change_taken_as_resolved": "4%"}, "mean coordination number": {"bar": "missed, with an error in a change of 13% (15% among films), against a bar of 10% and 69% for predicting no change", "least_change_taken_as_resolved": "17%"}}}, "atoms_in_the_cell": {"Ga": 2, "In": 34, "O": 60, "Sn": 2, "Zn": 2}, "density_g_per_cm3": 6.681, "youngs_modulus_gpa": 111.705, "mean_coordination": 5.475, "mean_bond_length_angstrom": 2.133, "formation_energy_ev_per_atom": -1.781, "static_dielectric_constant": 16.661, "refractive_index": 2.185, "bulk_modulus_gpa": 105.728, "shear_modulus_gpa": 42.187, "electronic_dielectric_constant": 4.438, "hse06_gap_between_levels_at_gamma_ev": 1.888, "failures": [], "structure_from_the_learned_potential": {"cubic_cell_side_angstrom": 11.02, "positions_angstrom": {"Ga": [[4.172, 9.15, 8.794], [10.667, 1.931, 8.17]], "In": [[6.608, 3.567, 1.156], [5.385, 6.439, 1.567], [1.567, 1.195, 2.034], [7.517, 9.386, 0.421], [9.556, 1.603, 3.277], [6.703, 0.605, 2.973], [9.117, 1.421, 0.312], [8.591, 4.738, 9.356], [0.381, 4.325, 0.96], [9.227, 10.341, 8.786], [2.995, 5.388, 5.917], [4.308, 8.241, 5.551], [8.638, 6.312, 1.603], [10.25, 9.486, 2.418], [2.842, 2.146, 7.845], [9.435, 10.466, 5.561], [0.73, 5.101, 8.421], [3.248, 3.654, 10.71], [1.409, 9.192, 4.722], [4.366, 9.665, 2.427], [6.149, 2.977, 9.064], [10.073, 7.538, 10.047], [1.483, 8.193, 8.102], [6.156, 5.401, 5.121], [4.613, 5.829, 8.659], [8.312, 2.438, 6.23], [1.316, 10.725, 10.308], [4.493, 0.56, 10.893], [2.514, 7.189, 0.215], [5.657, 0.182, 7.116], [1.003, 2.833, 5.336], [7.182, 8.096, 3.922], [3.666, 3.402, 3.29], [6.986, 7.948, 7.829]], "O": [[1.839, 4.507, 4.186], [0.018, 9.367, 9.229], [8.152, 8.364, 9.579], [3.959, 5.676, 10.687], [10.627, 6.043, 5.145], [1.231, 3.911, 10.071], [3.179, 9.074, 7.217], [1.009, 6.893, 9.847], [5.332, 7.77, 9.131], [8.08, 0.875, 4.716], [2.41, 3.071, 1.511], [3.938, 7.9, 1.505], [9.784, 5.504, 10.856], [5.167, 2.554, 10.936], [1.821, 3.896, 6.947], [7.922, 2.975, 10.376], [2.43, 6.284, 7.808], [1.02, 1.437, 7.063], [2.154, 1.749, 3.977], [4.451, 4.138, 5.092], [9.479, 8.187, 0.958], [7.037, 5.478, 0.515], [2.695, 9.054, 9.942], [3.093, 10.946, 1.286], [5.991, 9.846, 3.799], [6.935, 7.92, 1.753], [10.042, 6.493, 8.044], [9.954, 3.629, 8.056], [10.305, 5.231, 2.595], [5.111, 10.701, 9.095], [8.748, 9.18, 7.096], [5.868, 10.605, 1.124], [5.329, 7.103, 4.063], [4.858, 1.554, 3.282], [0.254, 8.745, 6.374], [9.406, 0.849, 7.216], [7.721, 4.117, 5.361], [1.684, 5.887, 1.631], [10.598, 1.022, 9.753], [10.046, 2.912, 4.824], [5.091, 4.501, 2.237], [10.912, 10.878, 4.082], [3.994, 1.141, 6.478], [4.128, 3.639, 8.675], [3.312, 9.85, 4.337], [9.147, 8.677, 4.395], [6.796, 1.808, 7.536], [10.644, 2.337, 1.592], [0.72, 8.192, 3.037], [8.695, 10.873, 2.042], [7.678, 6.926, 6.144], [7.821, 2.259, 2.128], [2.377, 7.157, 4.868], [6.701, 4.95, 8.562], [8.011, 0.018, 10.267], [5.9, 9.274, 6.585], [7.805, 6.034, 3.508], [0.388, 10.731, 1.135], [2.714, 1.257, 9.796], [4.883, 6.381, 6.634]], "Sn": [[9.65, 7.429, 6.195], [0.952, 6.225, 3.513]], "Zn": [[3.74, 0.752, 4.642], [9.215, 4.851, 4.326]]}}, "structure_relaxed_by_dft": {"cubic_cell_side_angstrom": 11.011, "positions_angstrom": {"Ga": [[4.117, 9.119, 8.805], [10.613, 2.026, 8.18]], "In": [[6.573, 3.492, 1.19], [5.383, 6.394, 1.415], [1.564, 1.172, 2.062], [7.482, 9.319, 0.362], [9.58, 1.634, 3.276], [6.733, 0.594, 2.95], [9.117, 1.354, 0.322], [8.456, 4.694, 9.57], [0.421, 4.303, 0.986], [9.215, 10.362, 8.716], [2.978, 5.384, 5.944], [4.274, 8.218, 5.574], [8.666, 6.292, 1.615], [10.242, 9.49, 2.388], [2.81, 2.139, 7.856], [9.518, 10.488, 5.55], [0.731, 5.101, 8.469], [3.26, 3.635, 10.734], [1.444, 9.238, 4.659], [4.407, 9.62, 2.443], [6.096, 2.911, 9.051], [10.08, 7.551, 10.025], [1.375, 8.132, 8.027], [6.147, 5.413, 5.105], [4.586, 5.808, 8.663], [8.228, 2.405, 6.17], [1.277, 10.729, 10.245], [4.452, 0.507, 10.901], [2.504, 7.218, 0.243], [5.628, 0.14, 7.101], [1.005, 2.833, 5.339], [7.168, 8.09, 3.888], [3.664, 3.42, 3.295], [6.95, 7.889, 7.811]], "O": [[1.837, 4.515, 4.199], [0.001, 9.378, 9.181], [8.134, 8.252, 9.542], [3.982, 5.672, 10.714], [10.612, 6.095, 5.093], [1.264, 3.901, 10.096], [3.107, 9.037, 7.228], [1.022, 6.891, 9.893], [5.307, 7.753, 9.155], [8.106, 0.845, 4.691], [2.407, 3.06, 1.537], [3.958, 7.881, 1.504], [9.821, 5.519, 10.844], [5.135, 2.511, 10.946], [1.798, 3.9, 6.963], [7.858, 2.856, 10.396], [2.469, 6.266, 7.855], [0.979, 1.454, 7.088], [2.184, 1.762, 3.994], [4.439, 4.16, 5.094], [9.456, 8.182, 0.944], [7.115, 5.379, 0.479], [2.681, 9.084, 9.995], [3.13, 10.952, 1.396], [6.024, 9.852, 3.803], [6.904, 7.861, 1.704], [10.38, 6.763, 7.912], [9.945, 3.757, 8.197], [10.312, 5.212, 2.59], [5.08, 10.681, 9.082], [8.682, 9.226, 7.045], [5.883, 10.574, 1.107], [5.315, 7.125, 4.087], [4.936, 1.619, 3.311], [0.206, 8.93, 6.267], [9.388, 0.922, 7.192], [7.678, 4.097, 5.325], [1.722, 5.874, 1.656], [10.558, 1.043, 9.732], [10.033, 2.934, 4.845], [5.098, 4.514, 2.228], [10.942, 10.933, 4.0], [3.962, 1.12, 6.49], [4.103, 3.624, 8.683], [3.359, 9.853, 4.341], [9.135, 8.712, 4.339], [6.758, 1.773, 7.51], [10.655, 2.33, 1.581], [0.74, 8.201, 2.999], [8.694, 10.876, 2.0], [7.724, 6.882, 6.163], [7.849, 2.271, 2.164], [2.347, 7.174, 4.905], [6.658, 4.901, 8.592], [8.016, 10.963, 10.232], [5.855, 9.225, 6.597], [7.811, 6.044, 3.506], [0.399, 10.716, 1.099], [2.696, 1.249, 9.809], [4.913, 6.378, 6.654]], "Sn": [[9.654, 7.505, 6.124], [0.963, 6.233, 3.511]], "Zn": [[3.79, 0.771, 4.625], [9.213, 4.852, 4.345]]}}, "run_times": ["melt and quench on the learned potential PET-MAD-S 1.6, 6 runs (100 to 103 atoms): 2,657 to 8,429 s each on 16 vCPUs (AMD EPYC, Intel Xeon).", "r²SCAN response to a field in our DFT code, 4 runs (100 to 103 atoms): 27 to 35 s each on one H100."]}